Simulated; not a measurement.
{"formula": "K5In3F14", "space_group": "P4/mnc", "property": "orbital make-up of the electronic states", "method": {"name": "r²SCAN, with Löwdin's projections of the states", "program": "our DFT code", "known_error": "In our tests on 61 crystals, our DFT code and VASP agreed within 0.05 eV on a centre and 1 point on a share nine times in ten, but another choice of orbitals often changes a share by 10 to 60% of itself, and typically moves a centre by 0.1 eV, or by 0.3 for an early metal's d and 0.7 for a metal's p."}, "notes": ["Our DFT code projects the states on free atoms' orbitals, made orthogonal by Löwdin's method, and our own script averages over energy, so counts and shares are approximate.", "A shell's centre is the mean energy of the middle 80% of its filled states, over all its element's atoms, and its marks are the means around their 10% and 90% points. Its count includes its share of the bonds, so a formally empty shell has one too.", "What a shell has below the lowest energy that is counted, as in the 2s bands of N, O and F, is left out, so its count can be short.", "Energies are from the valence-band top, and states are counted down to −12 eV, or −17 for K 3p and In 5s. A shell may have gaps between its marks, so its centre is a mean and needn't be a level. Weight in a distant band can pull a mark far out, and the centre too.", "The shares of the highest filled and the lowest empty state are means over any states that are degenerate with them. Those within 0.3 eV can differ, since a flatter band nearby can outweigh that state.", "These states are calculated without spin–orbit coupling, which would split In 5p.", "The remaining notes are on the crystal's structure and ground state.", "The gap of a halide in r²SCAN is typically 25 to 35% too narrow, by our tests."], "caution": "Some of these results are doubtful; see the notes after them.", "structure": {"cell": {"a": 7.885, "c": 11.924}, "sites": [["K", "2a", 0, 0, 0], ["K", "8g", 0.2133, 0.7133, 0.25], ["In", "2b", 0, 0, 0.5], ["In", "4c", 0, 0.5, 0], ["F", "4e", 0, 0, 0.3273], ["F", "8h", 0.2526, 0.5945, 0], ["F", "16i", 0.0489, 0.3185, 0.1198]], "relaxed_in": "r²SCAN", "starting_structure": "a measured one from the Crystallography Open Database"}, "values": {"filled_shells": {"K 3p": {"electrons_per_atom": 6.0, "centre_eV": -9.19, "lower_mark_eV": -9.6, "upper_mark_eV": -9.1}, "In 5s": {"electrons_per_atom": 0.4, "centre_eV": -3.87, "lower_mark_eV": -4.5, "upper_mark_eV": -2.3}, "In 5p": {"electrons_per_atom": 0.5, "centre_eV": -2.22, "lower_mark_eV": -4.1, "upper_mark_eV": -1.1}, "F 2p": {"electrons_per_atom": 5.7, "centre_eV": -1.02, "lower_mark_eV": -2.9, "upper_mark_eV": -0.3}}, "shares_within_0.3_eV_of_the_valence_band_top_percent": {"F 2p": 96, "the rest": 4}, "shares_within_0.3_eV_of_the_conduction_band_bottom_percent": {"In 5s": 35, "F 2p": 12, "In 5p": 1, "the rest": 52}, "shares_of_the_highest_filled_state_percent": {"F 2p": 96, "the rest": 4}, "shares_of_the_lowest_empty_state_percent": {"In 5s": 33, "F 2p": 10, "the rest": 57}}, "ground_state": {"method": "r²SCAN", "program": "our DFT code", "energy_above_hull_meV_per_atom": 3, "magnetic_order": "none"}, "notes_on_the_results": {"notes": ["The highest energy at which K 3p holds most of the states is −9.02 eV, and the next band begins 4.50 eV above that.", "The rest of the states lies in shells that aren't named, such as most elements' outer s, or in no orbital, as between the atoms. At the conduction-band bottom it is so large that the named shells are a poor description. Most metals' empty p shells aren't projected on, so their neighbours' counts and shares take in part of that weight."]}, "run_times": {"this_property": ["Our DFT code, r²SCAN single point with density of states (44 atoms, 48 k-points, 245-point k-mesh for the density of states): 66 s on 16 vCPUs (AMD EPYC)."]}}